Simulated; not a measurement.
{"property": "hyperfine couplings of a paramagnetic defect, as ESR and ENDOR would see them", "host": "rock-salt MgO", "formula": "MgO", "defect": "Li on a site of Mg next to Li on a site of Mg", "symbol": "Li_Mg–Li_Mg", "charge": -1, "spin_S": "1/2", "method": "Every coupling is calculated by DFT, and not measured, in the plane-wave PAW program VASP 6.6.1 (a patched build), with the tensors as in Szász, Hornos, Marsman and Gali (Phys. Rev. B 88, 075202). Each is under its method's name: the screened hybrid HSE06; DD-PBE0, an unscreened hybrid with a share of 1/ε∞ = 0.333 of exact exchange (with ε∞ from r²SCAN in our DFT code); the meta-GGA r²SCAN; or the GGA PBEsol. With less exact exchange a trapped carrier tends to spread further. The cell has 160 sites, on r²SCAN's lattice from our DFT code, with the Γ point alone, a cutoff of 435 eV and the PAW files Li_sv_GW, Mg_pv and O. The starting structure and the spin came from an earlier search over sites, shapes and spins, in r²SCAN and HSE06 in our DFT code. HSE06 relaxed it at that spin, aiming at forces under 0.05 eV/Å. Each method was then made self-consistent at that one structure and spin, from HSE06's orbitals. The contact term includes VASP's perturbative term for the core's polarisation at O, which VASP finds with a GGA's potential in every method. It leaves out the frozen core's polarisation at Mg. The calculation is scalar-relativistic, with no spin–orbit coupling, and so has no g shift and no orbital term. It has no vibrations either. Nuclear spins, moments and abundances are from EasySpin's table, after Stone (IAEA INDC(NDS)-0658 and 0650).", "lab_check": "For nuclei other than transition-metal guests' own, the method passed its check against 73 measured couplings of 45 centres: HSE06's median error in a coupling's size was 7%, with 65 within 30%. DD-PBE0's was 7%, r²SCAN's 10% and PBEsol's 19%. HSE06's median error in 16 measured quadrupole couplings' sizes was 8%, and 58 of 71 centres had the point group of their source's model. Signs weren't checked, and many of the measured values were read from abstracts or from others' tables. Another 8 measured centres have no finished calculation.", "known_error": "In tests in HSE06 on a few centres, the largest coupling of the atom with the most spin changed by up to 7% in a cell twice as large (5 centres, in SiC, AlN, Si₃N₄ and HfO₂), by up to 3% with a higher cutoff and finer grids (9 centres), and by under 1% when relaxed further (10). In the first two of those tests, weaker couplings changed by up to 11% and 6%. All of those were at the Γ point. For five more centres in smaller cells of InGaZnO₄, In₂O₃ and ZnO, three of them at a mean-value point, the higher cutoff and finer grids changed none by over 4%. In narrower gaps the spin reaches further, and the errors are larger: for Se⁺ in Si, in PBEsol, 512 sites on a mesh changed the nearest Si's coupling by about 20%, and a weaker one by over a factor of two. Each PAW file was tested on a few small radicals or free ions, against all-electron X2C in PySCF in the same functional, with the coupling's operator by our own code. Each isotope below has VASP's error in a for the worst test with s-like spin, and for the worst with pure p or d spin, whose a comes from polarisation alone, where there was such a test. Those errors are percentages of the all-electron HSE06 value, and a positive one lies on the side away from zero. With p or d spin, much of r²SCAN's and PBEsol's difference from HSE06 in a is this error in the core's treatment, so b and the atoms' spins compare the functionals more fairly. The field gradients weren't tested in that way. Quadrupole couplings of B, Zn, Ga, Ge and In may be somewhat off. Searching 61 defects again, with three times the random moves, found a lower state at 7 of their 183 stable charges (4%).", "definitions": "Couplings are for H = S·A·I, with the state's whole spin S, and include the sign of the isotope's magnetic moment. The isotropic part a is the contact term. The axial part b is half of the dipolar principal value of largest size, so an axial tensor has a + 2b along its axis and a − b across it. At g = 2, 28.0 MHz splits a line by 1 mT. Vzz is the electric field gradient's principal value of largest size, and η is |Vxx − Vyy|/|Vzz|. In the methods other than HSE06, b and Vzz are from the principal values whose axes lie nearest to HSE06's. An atom's spin is the net spin, in electrons, of all the space that is nearer to it than to any other atom, so a vacancy's is shared among its neighbours. The parts by angular momentum are those within its PAW sphere, which misses much of a diffuse orbital and can take in some of a neighbour's. Places are in Å from the defect's middle. They and the axes are in the Cartesian frame of the primitive cell below. A small v is a vacancy.", "notes": ["DD-PBE0 gathers the spin more tightly, and has a force of 0.2 eV/Å at this structure. In a host that screens so weakly HSE06 can still spread a hole too far.", "The quadrupole coupling of Li may be somewhat too large. "], "structure_in_HSE06": {"in_words": "One Li lies on a 6-fold site of Mg, with 6 O at 2.02 to 2.33 Å. One Li lies on a 6-fold site of Mg, with 6 O at 2.01 to 2.34 Å. Those two atoms are 3.15 Å apart.", "atoms_as_element_x_y_z_spin": ["Li 1.11 1.12 0.00 0.00", "Li -1.11 -1.12 0.00 0.00", "O -1.14 -3.13 0.00 0.00", "O 3.13 1.14 0.00 0.00", "O 0.99 -0.99 0.00 0.07", "O 0.96 1.14 2.14 0.01", "O -1.14 -0.96 2.14 0.01", "O 0.96 1.14 -2.14 0.01", "O -1.14 -0.96 -2.14 0.01", "O 0.98 3.30 0.00 0.00", "O -3.30 -0.98 0.00 0.00", "O -1.22 1.22 0.00 0.72", "Mg 0.94 -3.05 0.00 0.00", "Mg 3.05 -0.94 0.00 0.00", "Mg -1.13 -3.04 2.08 0.00", "Mg -1.13 -3.04 -2.08 0.00", "Mg 3.04 1.13 -2.08 0.00", "Mg 3.04 1.13 2.07 0.00", "Mg -3.21 -3.05 0.00 0.00", "Mg 3.05 3.21 0.00 0.00", "Mg 0.93 -0.93 -2.04 0.00", "Mg 0.93 -0.93 2.04 0.00"]}, "spin_on_all_atoms_by_element": {"HSE06": {"Li": 0.0, "Mg": -0.01, "O": 1.02}, "DD-PBE0": {"Li": 0.0, "Mg": -0.01, "O": 1.01}, "r²SCAN": {"Li": 0.0, "Mg": -0.02, "O": 1.02}, "PBEsol": {"Li": 0.0, "Mg": -0.01, "O": 1.01}}, "isotopes": {"⁷Li": {"I": "3/2", "γ/2π_MHz/T": 16.548, "Q_barn": -0.04, "natural_abundance_percent": 92.41, "tests_on_radicals": {"with s-like spin": {"all_electron_a_in_HSE06_MHz": 385, "VASP's_error_percent": {"HSE06": -5, "r²SCAN": -7, "PBEsol": -4}}}}, "¹⁷O": {"I": "5/2", "γ/2π_MHz/T": -5.774, "Q_barn": -0.0256, "natural_abundance_percent": 0.038, "tests_on_radicals": {"with s-like spin": {"all_electron_a_in_HSE06_MHz": -275, "VASP's_error_percent": {"HSE06": 3, "r²SCAN": 15, "PBEsol": 6}}, "with pure p spin": {"all_electron_a_in_HSE06_MHz": -58.8, "VASP's_error_percent": {"HSE06": 5, "r²SCAN": 69, "PBEsol": 19}}, "VASP's_error_in_b_in_HSE06_percent": 2}}, "²⁵Mg": {"I": "5/2", "γ/2π_MHz/T": -2.608, "Q_barn": 0.199, "natural_abundance_percent": 10.0, "tests_on_radicals": {"with s-like spin": {"all_electron_a_in_HSE06_MHz": -177, "VASP's_error_percent": {"HSE06": 0, "r²SCAN": -6, "PBEsol": 0}}, "VASP's_error_in_b_in_HSE06_percent": 1}}}, "about_the_shells": "No symmetry was imposed on the runs. The approximate point group has those of the crystal's operations that keep the nearby atoms within 0.07 Å (0.2 Å in a flexible network, if its bonds match), and the main spins and their couplings within 15%, in HSE06 or on a mesh if one was run. Spins and tensors are averaged over it, since the supercell and its k-point often have less symmetry than the defect. Where they split like nuclei by more than that, the group found is too low. A shell is the nuclei of one element that lie about as far from the defect's middle and whose principal values match within about 5% of the largest, by symmetry or by chance. Its values are their mean, and its place, neighbours and axis are those of one of them. Only the defect's own atoms, those with the most spin and the most strongly coupled are given, and none that lies nearly as close to the defect's image in the next cell. The values are for one frozen structure, whose spin can be gathered on fewer atoms than ESR finds. A real centre that hops or tunnels between like distortions shows their average, and one on another of the host's sites may differ.", "approximate_point_group": "C2v", "shells": [{"nucleus": "⁷Li", "count": 2, "role": "the defect's own", "place_Å": "1.11 1.12 0.00", "from_the_nearest_atom_with_the_most_spin_Å": 2.33, "neighbours": "5 O at 2.02 to 2.19 Å", "spin_on_each_atom": {"HSE06": -0.001, "DD-PBE0": 0.0, "r²SCAN": -0.001, "PBEsol": 0.0}, "isotropic_a_MHz": {"HSE06": -3.56, "DD-PBE0": -3.19, "PBEsol": -2.04}, "axial_b_MHz": {"HSE06": 1.82, "DD-PBE0": 2.08, "r²SCAN": 1.23, "PBEsol": 0.9}, "principal_values_in_HSE06_MHz": [-5.61, -5.14, 0.08], "axis_of_b_in_HSE06": "1.00 0.01 0.00", "quadrupole_coupling_eQVzz/h_MHz": {"HSE06": -0.06, "DD-PBE0": -0.07, "r²SCAN": -0.03, "PBEsol": -0.01}}, {"nucleus": "¹⁷O", "count": 1, "role": "the one with the most spin in HSE06", "place_Å": "-1.22 1.22 0.00", "neighbours": "4 Mg at 2.09 to 2.13 Å and 2 Li at 2.33 to 2.34 Å", "spin_on_each_atom": {"HSE06": 0.723, "DD-PBE0": 0.798, "r²SCAN": 0.542, "PBEsol": 0.416}, "spin_in_its_sphere_in_HSE06": {"s": 0.01, "p": 0.585}, "isotropic_a_MHz": {"HSE06": -38.5, "DD-PBE0": -44.5, "r²SCAN": -63.8, "PBEsol": -16.5}, "core's_part_of_a_in_HSE06_MHz": 91.9, "axial_b_MHz": {"HSE06": -109, "DD-PBE0": -120, "r²SCAN": -82.7, "PBEsol": -61.3}, "principal_values_in_HSE06_MHz": [-257, 70.9, 70.8], "axis_of_b_in_HSE06": "0.71 -0.71 0.00", "quadrupole_coupling_eQVzz/h_MHz": {"HSE06": -14.3, "DD-PBE0": -15.8, "r²SCAN": -10.4, "PBEsol": -7.57}, "η_in_HSE06": 0.05}, {"nucleus": "¹⁷O", "count": 1, "place_Å": "-3.18 3.18 0.00", "from_the_nearest_atom_with_the_most_spin_Å": 2.78, "neighbours": "6 Mg at 2.10 to 2.17 Å", "spin_on_each_atom": {"HSE06": 0.105, "DD-PBE0": 0.088, "r²SCAN": 0.11, "PBEsol": 0.103}, "spin_in_its_sphere_in_HSE06": {"s": 0.002, "p": 0.093}, "isotropic_a_MHz": {"HSE06": -12.7, "DD-PBE0": -14.2, "r²SCAN": -16.4, "PBEsol": -6.46}, "core's_part_of_a_in_HSE06_MHz": 15.2, "axial_b_MHz": {"HSE06": -18.0, "DD-PBE0": -15.5, "r²SCAN": -18.2, "PBEsol": -16.2}, "principal_values_in_HSE06_MHz": [-48.6, 5.36, 5.33], "axis_of_b_in_HSE06": "0.71 -0.71 0.00", "quadrupole_coupling_eQVzz/h_MHz": {"HSE06": -2.25, "DD-PBE0": -1.96, "r²SCAN": -2.11, "PBEsol": -1.8}, "η_in_HSE06": 0.21}, {"nucleus": "¹⁷O", "count": 1, "place_Å": "0.99 -0.99 0.00", "from_the_nearest_atom_with_the_most_spin_Å": 3.12, "neighbours": "4 Mg at 2.04 to 2.06 Å and 2 Li at 2.10 to 2.11 Å", "spin_on_each_atom": {"HSE06": 0.066, "DD-PBE0": 0.045, "r²SCAN": 0.098, "PBEsol": 0.097}, "spin_in_its_sphere_in_HSE06": {"s": 0.001, "p": 0.058}, "isotropic_a_MHz": {"HSE06": -7.49, "DD-PBE0": -7.18, "r²SCAN": -12.5, "PBEsol": -4.7}, "core's_part_of_a_in_HSE06_MHz": 9.19, "axial_b_MHz": {"HSE06": -11.0, "DD-PBE0": -7.8, "r²SCAN": -15.5, "PBEsol": -14.6}, "principal_values_in_HSE06_MHz": [-29.5, 3.52, 3.51], "axis_of_b_in_HSE06": "0.71 -0.71 0.00", "quadrupole_coupling_eQVzz/h_MHz": {"HSE06": -1.26, "DD-PBE0": -0.88, "r²SCAN": -1.77, "PBEsol": -1.59}, "η_in_HSE06": 0.24}, {"nucleus": "²⁵Mg", "count": 2, "place_Å": "-1.06 3.31 0.00", "from_the_nearest_atom_with_the_most_spin_Å": 2.1, "neighbours": "6 O at 2.04 to 2.13 Å", "spin_on_each_atom": {"HSE06": 0.0, "DD-PBE0": 0.001, "r²SCAN": -0.001, "PBEsol": 0.001}, "spin_in_its_sphere_in_HSE06": {"s": -0.002, "d": 0.001}, "isotropic_a_MHz": {"HSE06": 3.96, "DD-PBE0": 3.73, "r²SCAN": 2.99, "PBEsol": 2.12}, "axial_b_MHz": {"HSE06": -0.59, "DD-PBE0": -0.67, "r²SCAN": -0.43, "PBEsol": -0.34}, "principal_values_in_HSE06_MHz": [4.57, 4.53, 2.77], "axis_of_b_in_HSE06": "-0.06 1.00 0.00", "quadrupole_coupling_eQVzz/h_MHz": {"HSE06": 2.26, "DD-PBE0": 3.03, "r²SCAN": 0.7, "PBEsol": 0.01}, "η_in_HSE06": 0.98}, {"nucleus": "²⁵Mg", "count": 2, "place_Å": "-1.11 1.11 -2.12", "from_the_nearest_atom_with_the_most_spin_Å": 2.13, "neighbours": "6 O at 2.07 to 2.13 Å", "spin_on_each_atom": {"HSE06": -0.005, "DD-PBE0": -0.005, "r²SCAN": -0.005, "PBEsol": -0.003}, "spin_in_its_sphere_in_HSE06": {"s": -0.001, "p": -0.001, "d": -0.001}, "isotropic_a_MHz": {"HSE06": 2.11, "DD-PBE0": 2.07, "r²SCAN": 1.99, "PBEsol": 1.78}, "axial_b_MHz": {"HSE06": -0.23, "DD-PBE0": -0.26, "r²SCAN": -0.14, "PBEsol": -0.12}, "principal_values_in_HSE06_MHz": [2.35, 2.34, 1.65], "axis_of_b_in_HSE06": "-0.08 0.08 0.99", "quadrupole_coupling_eQVzz/h_MHz": {"HSE06": 3.3, "DD-PBE0": 3.82, "r²SCAN": 2.06, "PBEsol": 1.22}, "η_in_HSE06": 0.11}, {"nucleus": "²⁵Mg", "count": 2, "place_Å": "-5.35 3.23 0.00", "from_the_nearest_atom_with_the_most_spin_Å": 4.59, "neighbours": "6 O at 2.09 to 2.17 Å", "spin_on_each_atom": {"HSE06": 0.001, "DD-PBE0": 0.001, "r²SCAN": 0.0, "PBEsol": 0.001}, "isotropic_a_MHz": {"HSE06": 0.57, "DD-PBE0": 0.39, "r²SCAN": 0.61, "PBEsol": 0.54}, "axial_b_MHz": {"HSE06": -0.13, "DD-PBE0": -0.12, "r²SCAN": -0.13, "PBEsol": -0.12}, "principal_values_in_HSE06_MHz": [0.7, 0.69, 0.31], "axis_of_b_in_HSE06": "0.99 -0.15 0.00", "quadrupole_coupling_eQVzz/h_MHz": {"HSE06": 2.64, "DD-PBE0": 2.58, "r²SCAN": 2.49, "PBEsol": 2.1}, "η_in_HSE06": 0.12}, {"nucleus": "²⁵Mg", "count": 2, "place_Å": "3.05 -0.94 0.00", "from_the_nearest_atom_with_the_most_spin_Å": 4.78, "neighbours": "6 O at 2.06 to 2.14 Å", "spin_on_each_atom": {"HSE06": 0.0, "DD-PBE0": 0.0, "r²SCAN": 0.0, "PBEsol": 0.001}, "isotropic_a_MHz": {"HSE06": 0.4, "DD-PBE0": 0.25, "r²SCAN": 0.57, "PBEsol": 0.49}, "axial_b_MHz": {"HSE06": -0.1, "DD-PBE0": -0.08, "r²SCAN": -0.13, "PBEsol": -0.13}, "principal_values_in_HSE06_MHz": [0.51, 0.5, 0.2], "axis_of_b_in_HSE06": "0.99 -0.13 0.00", "quadrupole_coupling_eQVzz/h_MHz": {"HSE06": -1.61, "DD-PBE0": -1.73, "r²SCAN": -1.57, "PBEsol": -1.55}, "η_in_HSE06": 0.13}], "agreement_between_methods": {"about": "Each is against HSE06. The overlap is 1 − Σ|s − s′|/Σ(|s| + |s′|) over all atoms, and is 1 where their spins are the same. The counts and the mean are over the shells above that have a principal value of 5 MHz or more in HSE06, and the mean is of the changes' sizes, in the principal value whose axis lies nearest to that of HSE06's largest.", "DD-PBE0": {"overlap_of_the_atoms'_spins": 0.92, "shells_with_the_same_sign_of_a": "4 of 4", "same_strongest_shell": true, "mean_change_in_the_largest_principal_value_percent": 11}, "r²SCAN": {"overlap_of_the_atoms'_spins": 0.82, "shells_with_the_same_sign_of_a": "3 of 3", "same_strongest_shell": true, "mean_change_in_the_largest_principal_value_percent": 22}, "PBEsol": {"overlap_of_the_atoms'_spins": 0.7, "shells_with_the_same_sign_of_a": "4 of 4", "same_strongest_shell": true, "mean_change_in_the_largest_principal_value_percent": 31}}, "host_crystal": {"space_group": "Fm-3m", "primitive_cell_Å": ["2.1019 -2.1019 0.0000", "-2.1019 0.0000 -2.1019", "2.1019 2.1019 0.0000"], "supercell_matrix": [[1, 4, 5], [-1, -2, 3], [3, -2, -1]], "nearest_image_Å": 12.6}, "run_times": ["a rough start in PBEsol or PBEsol+U, an HSE06 relaxation, and the couplings in HSE06 and then in the three other methods, in VASP (160 atoms): 3,771 s on 16 vCPUs (Intel Xeon)."]}